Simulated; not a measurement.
{"material": "amorphous SiO₂/largely crystalline HfO₂ with an oxide layer of 75% Dy and 25% Lu", "family": "dipole layers between amorphous silica and largely crystalline hafnia", "design": {"dopant": "Dy", "codopant": "Lu", "share": 25}, "added_cations_1e14_per_cm2": {"Dy": 5.44, "Lu": 1.81}, "method": "Learned potentials made this structure. NEP89 quenched the two films, and PET-MAD relaxed them, and then, with every mass set to 25 u, melted the middle of the stack at 5000 K, held it at 3200 K for 4.5 ps, cooled it to 1400 K in 9 ps and then to 100 K, and relaxed it. r²SCAN in our DFT code at 500 eV (PAW, Γ point, dipole correction) then relaxed it for up to 12 steps, towards 0.12 eV/Å. Atoms tagged 0 stayed where the potentials put them, and those tagged 2 moved as one body. The undoped stacks' and crystalline oxides' values were calculated beforehand in our DFT code, with the same PAW files. A threshold shift is the vacuum step of a blank, which is the same stack with a layer of HfO₂, less this stack's. The learned potential is poor for open 4f shells, so it melted Y in place of Dy, and only the DFT relaxation tells the two apart. There Dy is trivalent, with its 4f electrons held in the core, so their levels are left out of the gap.", "check_against_measurements": "This method missed its check: for six elements, differences between mean shifts were 0.32 V off, where 0.25 was allowed and predicting no change gives 0.44. That supports a large change's direction, and not its size. The other quantities are unchecked. Measured with Dy alone, in other stacks: about −0.25 V from a 1 nm cap, of which an unknown share reached the interface (Van Elshocht et al., Journal of Vacuum Science and Technology B 27, 209, 2009). No measured shift was compared for Lu.", "limits": "There is no silicon channel, gate metal or fixed charge, and the layer was put at the interface by hand. The potentials have no explicit long-range electrostatics. PET-MAD's energies favour large dipoles more than r²SCAN's do, so it probably exaggerates differences between layers. The slab's free faces can set its gap. The melt's height is fixed by an assumed volume for each oxide, which the added thickness mostly repeats.", "note": "This is one small glass. Its step scatters from glass to glass by 0.6 to 1.2 V, depending on the layer, so only the mean of many is a prediction. A state's shares are as our DFT code divides it among the atoms, and another division would give other shares.", "caution": "Some of these results are doubtful; see the notes after them.", "zero_of_the_shifts": "The blank only adds HfO₂ to HfO₂, which should shift nothing, yet its vacuum step lies 0.26 ± 0.05 V from that of the stack with no layer, for an unknown cause. So the zero of these shifts is unsure by about that much, and those from the blank were mostly more negative than the measured ones.", "threshold_shift_of_all_cells_V": {"mean": -0.38, "standard_error": 0.07, "cells": 128, "mean_from_the_stack_with_no_layer": -0.116}, "r2SCAN": {"vacuum_step_hafnia_less_silica_eV": -1.525, "slab_gap_eV": 4.195, "highest_filled_state_shares": {"O": 0.9, "Si": 0.01, "Hf": 0.03, "Dy": 0.01, "Lu": 0.06}, "lowest_empty_state_shares": {"O": 0.39, "Si": 0.0, "Hf": 0.6, "Dy": 0.0, "Lu": 0.0}, "threshold_shift_V": -0.333, "largest_force_left_eV_per_angstrom": 0.274, "dopants": {"Dy": {"effective_coordination_number": 5.36, "oxygen_bond_angstrom": 2.271, "share_of_its_oxygens_on_Si": 0.25, "share_of_its_oxygens_on_Hf": 0.79}, "Lu": {"effective_coordination_number": 5.29, "oxygen_bond_angstrom": 2.231, "share_of_its_oxygens_on_Si": 0.09, "share_of_its_oxygens_on_Hf": 0.91}}, "Si_O_Si_bridges": 43, "oxygens_on_one_Si": 10, "O_O_bonds": 0}, "structure_from_the_learned_potentials": {"cell_angstrom": [10.5, 10.5, 29.0], "elements": "O O Si O Si O O O O O Si Si O O O O O O O Si O O Si O O O O O Si O O O O Si O Si O Si O O Si O O O Si O O O Si O Si Si Si Si Si O O O O O O O O O Si Si Si Si O Si O Si Hf O O O Hf Hf O O O O O O Hf Hf O O O O O O O O O O O O O O O Hf Hf O O Hf Hf O O Hf Hf O O O Hf O O Hf Hf Hf O Hf O O O O O Hf O O Hf Hf O Hf O O O O Hf Hf O O Hf Hf Dy Dy Dy O Dy O O O Lu O Dy O O Dy O Lu O O O O", "tags": "00010011011110000011101100110101000001010110010010111111110011111000000011221221212122212111122122222211211112222122112211212112221121111212111211111111111111111111", "positions_angstrom": [[3.497, 2.172, 6.172], [4.709, 10.22, 8.499], [0.591, 2.062, 8.534], [7.413, 2.558, 8.958], [2.102, 1.363, 6.182], [1.678, 7.81, 5.075], [0.665, 1.857, 10.147], [2.388, 1.314, 13.082], [9.574, 1.588, 8.191], [8.755, 0.611, 10.426], [7.039, 3.967, 9.586], [8.735, 3.83, 12.122], [5.712, 3.922, 10.506], [1.025, 2.388, 5.517], [9.637, 4.157, 6.265], [4.038, 8.484, 5.727], [7.383, 0.137, 8.142], [5.687, 0.768, 6.332], [5.099, 7.836, 10.406], [4.452, 4.504, 11.283], [9.687, 6.727, 10.633], [10.448, 8.305, 8.808], [4.704, 1.01, 9.479], [8.28, 4.299, 10.583], [1.365, 6.654, 7.455], [8.922, 6.267, 7.886], [7.714, 7.998, 9.592], [2.402, 7.837, 9.765], [2.509, 8.99, 5.833], [6.51, 9.33, 11.821], [2.26, 10.498, 5.307], [3.426, 0.966, 10.501], [4.19, 7.248, 8.103], [8.236, 1.189, 9.01], [9.948, 6.637, 5.54], [6.011, 10.142, 7.474], [7.526, 5.428, 5.846], [3.877, 7.095, 9.663], [5.747, 3.474, 6.247], [4.102, 7.853, 13.886], [4.978, 2.168, 6.787], [7.3, 3.808, 12.911], [9.522, 2.399, 12.097], [4.911, 2.234, 8.43], [9.001, 5.64, 6.394], [4.904, 5.082, 12.729], [5.216, 6.1, 6.207], [1.629, 1.094, 7.731], [10.112, 1.139, 11.235], [0.963, 3.523, 7.894], [6.066, 4.415, 13.744], [9.206, 7.262, 9.217], [2.415, 0.952, 14.715], [3.52, 1.665, 11.994], [6.666, 8.006, 10.825], [3.715, 5.635, 10.372], [5.519, 3.152, 14.578], [0.309, 10.371, 11.946], [6.573, 4.87, 8.3], [2.074, 9.091, 7.385], [6.013, 0.986, 10.465], [3.515, 3.242, 11.686], [7.213, 0.998, 13.105], [4.79, 0.84, 12.672], [6.262, 0.44, 11.976], [6.244, 4.941, 6.693], [4.938, 7.596, 6.735], [1.471, 7.997, 8.38], [6.199, 8.6, 7.007], [1.042, 6.544, 5.856], [1.518, 5.007, 5.572], [0.704, 3.779, 6.292], [8.256, 6.374, 18.599], [7.961, 7.379, 16.962], [6.327, 6.463, 22.11], [9.827, 3.94, 21.92], [6.262, 3.959, 19.786], [8.076, 5.348, 22.402], [8.072, 9.227, 23.856], [2.362, 2.526, 17.747], [6.326, 3.939, 21.918], [6.906, 9.884, 17.833], [2.826, 6.462, 22.112], [8.083, 0.532, 15.639], [4.576, 5.349, 22.402], [1.075, 0.1, 22.388], [8.079, 6.788, 23.922], [10.13, 2.334, 17.742], [9.825, 1.22, 22.102], [2.87, 4.112, 15.353], [1.226, 2.228, 19.959], [8.04, 8.1, 14.251], [2.495, 7.375, 19.143], [4.574, 9.228, 23.86], [4.576, 6.787, 23.925], [4.61, 10.422, 20.28], [6.323, 9.191, 21.907], [4.574, 3.974, 23.871], [9.826, 6.466, 22.1], [4.574, 1.532, 23.917], [9.826, 9.194, 21.905], [6.327, 7.938, 23.493], [6.114, 7.54, 13.76], [3.881, 7.084, 16.611], [2.826, 9.189, 21.906], [7.762, 9.076, 16.018], [9.632, 9.193, 19.768], [3.943, 1.072, 15.415], [6.236, 5.443, 18.324], [1.075, 5.348, 22.401], [9.826, 7.936, 23.487], [1.077, 3.974, 23.873], [1.075, 1.532, 23.919], [4.473, 5.208, 20.301], [2.826, 7.937, 23.493], [2.825, 1.215, 22.101], [1.102, 7.338, 13.372], [6.242, 1.185, 14.916], [9.826, 2.682, 23.5], [6.325, 2.681, 23.499], [5.936, 9.422, 15.164], [1.044, 6.128, 18.382], [8.074, 3.974, 23.875], [1.076, 5.88, 16.389], [2.824, 3.938, 21.917], [8.1, 0.022, 20.267], [2.902, 4.933, 18.166], [4.574, 0.099, 22.386], [1.071, 6.787, 23.922], [6.325, 1.215, 22.104], [6.388, 9.44, 19.714], [3.03, 9.219, 19.708], [8.075, 1.532, 23.921], [2.796, 3.583, 19.726], [1.147, 4.962, 20.128], [9.63, 4.872, 12.933], [10.145, 7.458, 18.935], [1.074, 9.227, 23.859], [1.084, 0.99, 18.347], [8.075, 0.102, 22.387], [8.029, 5.125, 20.299], [7.835, 7.984, 19.797], [4.349, 6.37, 18.485], [2.826, 2.681, 23.496], [9.754, 3.504, 19.73], [4.289, 3.03, 16.714], [2.64, 6.196, 14.89], [2.236, 9.816, 14.696], [3.88, 9.199, 16.054], [4.884, 8.174, 19.152], [1.235, 1.651, 15.493], [7.012, 6.936, 11.995], [1.032, 3.58, 16.363], [9.749, 5.029, 18.146], [1.934, 9.079, 12.651], [6.343, 5.768, 14.609], [7.69, 2.687, 19.287], [9.503, 6.929, 12.742], [2.691, 10.097, 17.923], [8.105, 1.286, 17.718], [4.653, 2.923, 19.096], [9.847, 10.272, 18.103], [1.096, 10.068, 20.113], [6.266, 1.996, 16.734]]}, "structure_after_r2SCAN": {"cell_angstrom": [10.5, 10.5, 29.0], "elements": "O O Si O Si O O O O O Si Si O O O O O O O Si O O Si O O O O O Si O O O O Si O Si O Si O O Si O O O Si O O O Si O Si Si Si Si Si O O O O O O O O O Si Si Si Si O Si O Si Hf O O O Hf Hf O O O O O O Hf Hf O O O O O O O O O O O O O O O Hf Hf O O Hf Hf O O Hf Hf O O O Hf O O Hf Hf Hf O Hf O O O O O Hf O O Hf Hf O Hf O O O O Hf Hf O O Hf Hf Dy Dy Dy O Dy O O O Lu O Dy O O Dy O Lu O O O O", "tags": "00010011011110000011101100110101000001010110010010111111110011111000000011221221212122212111122122222211211112222122112211212112221121111212111211111111111111111111", "positions_angstrom": [[3.497, 2.172, 6.172], [4.709, 10.22, 8.499], [0.591, 2.062, 8.534], [7.437, 2.573, 8.948], [2.102, 1.363, 6.182], [1.678, 7.81, 5.075], [0.653, 1.92, 10.149], [2.295, 1.419, 12.994], [9.574, 1.588, 8.191], [8.747, 0.664, 10.447], [7.057, 3.971, 9.586], [8.758, 3.923, 12.152], [5.715, 3.886, 10.476], [1.025, 2.388, 5.517], [9.637, 4.157, 6.265], [4.038, 8.484, 5.727], [7.383, 0.137, 8.142], [5.687, 0.768, 6.332], [5.139, 7.796, 10.364], [4.418, 4.527, 11.135], [9.655, 6.718, 10.617], [10.448, 8.305, 8.808], [4.648, 1.015, 9.447], [8.281, 4.332, 10.603], [1.365, 6.654, 7.455], [8.922, 6.267, 7.886], [7.736, 8.054, 9.552], [2.419, 7.882, 9.763], [2.509, 8.99, 5.833], [6.465, 9.397, 11.761], [2.26, 10.498, 5.307], [3.363, 0.959, 10.459], [4.19, 7.248, 8.103], [8.236, 1.189, 9.01], [9.948, 6.637, 5.54], [6.011, 10.142, 7.474], [7.526, 5.428, 5.846], [3.881, 7.108, 9.647], [5.747, 3.474, 6.247], [4.097, 7.975, 13.223], [4.978, 2.168, 6.787], [7.331, 4.035, 12.962], [9.536, 2.481, 12.128], [4.911, 2.234, 8.43], [9.001, 5.64, 6.394], [4.873, 5.269, 12.483], [5.216, 6.1, 6.207], [1.629, 1.094, 7.731], [10.105, 1.208, 11.247], [0.963, 3.523, 7.894], [5.984, 4.685, 13.566], [9.203, 7.27, 9.202], [2.299, 0.953, 14.596], [3.444, 1.734, 11.919], [6.686, 8.045, 10.783], [3.665, 5.598, 10.186], [5.25, 3.425, 14.251], [0.332, 10.448, 11.919], [6.573, 4.87, 8.3], [2.074, 9.091, 7.385], [5.962, 1.015, 10.389], [3.465, 3.29, 11.563], [7.123, 1.271, 12.892], [4.714, 0.908, 12.608], [6.2, 0.505, 11.887], [6.244, 4.941, 6.693], [4.938, 7.596, 6.735], [1.471, 7.997, 8.38], [6.199, 8.6, 7.007], [1.042, 6.544, 5.856], [1.518, 5.007, 5.572], [0.704, 3.779, 6.292], [7.842, 6.706, 18.027], [7.3, 7.811, 16.532], [5.913, 6.848, 21.547], [9.413, 4.325, 21.357], [5.863, 4.309, 19.262], [7.663, 5.733, 21.839], [7.658, 9.612, 23.293], [1.891, 3.021, 17.207], [5.913, 4.324, 21.355], [6.265, 10.303, 17.291], [2.412, 6.848, 21.548], [7.813, 1.0, 15.334], [4.162, 5.734, 21.839], [0.661, 0.485, 21.825], [7.666, 7.173, 23.359], [9.664, 2.633, 17.198], [9.412, 1.605, 21.539], [2.528, 4.318, 14.77], [0.816, 2.553, 19.358], [8.164, 8.448, 14.053], [2.085, 7.752, 18.532], [4.16, 9.613, 23.296], [4.162, 7.172, 23.362], [4.189, 10.739, 19.753], [5.91, 9.576, 21.343], [4.161, 4.359, 23.308], [9.413, 6.85, 21.537], [4.16, 1.917, 23.353], [9.413, 9.579, 21.341], [5.913, 8.323, 22.929], [6.038, 7.85, 13.624], [3.766, 7.41, 16.063], [2.412, 9.574, 21.342], [7.803, 9.507, 15.682], [9.226, 9.497, 19.184], [3.774, 1.33, 15.275], [5.84, 5.714, 17.756], [0.661, 5.733, 21.838], [9.413, 8.321, 22.924], [0.663, 4.359, 23.31], [0.662, 1.917, 23.356], [4.145, 5.65, 19.773], [2.412, 8.322, 22.93], [2.411, 1.6, 21.537], [1.131, 7.495, 13.101], [6.007, 1.511, 14.63], [9.412, 3.066, 22.937], [5.912, 3.066, 22.935], [5.878, 9.71, 14.745], [0.67, 6.449, 17.769], [7.661, 4.359, 23.311], [0.791, 6.109, 15.805], [2.41, 4.324, 21.354], [7.701, 0.383, 19.632], [2.6, 5.321, 17.622], [4.16, 0.484, 21.823], [0.657, 7.172, 23.359], [5.912, 1.6, 21.541], [5.967, 9.767, 19.188], [2.556, 9.584, 19.186], [7.662, 1.917, 23.357], [2.342, 3.922, 19.161], [0.753, 5.324, 19.534], [9.714, 4.918, 13.001], [9.738, 7.782, 18.318], [0.661, 9.612, 23.295], [0.684, 1.374, 17.632], [7.662, 0.487, 21.824], [7.622, 5.536, 19.738], [7.424, 8.331, 19.251], [4.013, 6.707, 17.97], [2.412, 3.066, 22.933], [9.39, 3.878, 19.159], [3.95, 3.408, 16.279], [2.576, 6.482, 14.425], [2.384, 9.834, 14.553], [4.102, 9.58, 16.187], [4.431, 8.642, 18.404], [1.016, 1.572, 15.342], [7.098, 7.052, 11.984], [0.635, 3.876, 15.534], [9.344, 5.385, 17.55], [2.097, 9.189, 12.434], [6.182, 6.026, 14.45], [7.34, 3.061, 18.944], [9.515, 7.041, 12.715], [2.37, 10.552, 17.466], [7.654, 1.618, 17.422], [4.216, 3.272, 18.657], [9.315, 10.404, 17.37], [0.621, 10.408, 19.497], [5.953, 2.444, 16.435]]}, "notes_on_the_results": {"known_limit": "Where our DFT code holds a lanthanide's 4f shell in the core, it uses pslibrary's PAW files with an added f projector. That projector was set by agreement with VASP, so a repeat in VASP isn't wholly independent. "}, "run_times": ["melt and quench of 2 cells with the learned potential PET-MAD, 64 runs (164 atoms): 1,991 to 6,834 s each on 4 vCPUs (AMD EPYC, Intel Xeon).", "r²SCAN relaxation in our DFT code, 128 runs (164 atoms): 151 to 884 s each on 16 vCPUs (AMD EPYC, Intel Xeon).", "HSE06 single point in our DFT code, 4 runs (164 atoms): 485 to 964 s each on 16 vCPUs (AMD EPYC, Intel Xeon)."]}